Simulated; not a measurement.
{"formula": "Tl3Al2F9", "space_group": "R-3c", "property": "orbital make-up of the electronic states", "method": {"name": "r²SCAN, with Löwdin's projections of the states", "program": "our DFT code", "known_error": "In our tests on 61 crystals, our DFT code and VASP agreed within 0.05 eV on a centre and 1 point on a share nine times in ten, but another choice of orbitals often changes a share by 10 to 60% of itself, and typically moves a centre by 0.1 eV, or by 0.3 for an early metal's d and 0.7 for a metal's p."}, "notes": ["Our DFT code projects the states on free atoms' orbitals, made orthogonal by Löwdin's method, and our own script averages over energy, so counts and shares are approximate.", "A shell's centre is the mean energy of the middle 80% of its filled states, over all its element's atoms, and its marks are the means around their 10% and 90% points. Its count includes its share of the bonds, so a formally empty shell has one too.", "What a shell has below the lowest energy that is counted, as in the 2s bands of N, O and F, is left out, so its count can be short.", "Energies are from the valence-band top, and states are counted down to −12 eV, or −17 for Tl 6s. A shell may have gaps between its marks, so its centre is a mean and needn't be a level. Weight in a distant band can pull a mark far out, and the centre too.", "The shares of the highest filled and the lowest empty state are means over any states that are degenerate with them. Those within 0.3 eV can differ, since a flatter band nearby can outweigh that state.", "The rest of the states lies in shells that aren't named, such as most elements' outer s, or in no orbital, as between the atoms.", "These states are calculated without spin–orbit coupling, which would split Tl 6p.", "The remaining notes are on the crystal's structure and ground state.", "Without spin–orbit coupling, the gap in r²SCAN of a halide of Tl or Pb is typically about 10% too narrow.", "With spin–orbit coupling a gap in r²SCAN is usually too narrow, so it needn't be nearer the real one than the gap without."], "structure": {"cell": {"a": 10.302, "c": 14.103}, "sites": [["Tl", "18e", 0.3466, 0, 0.25], ["Al", "12c", 0, 0, 0.1545], ["F", "18e", 0.8677, 0, 0.25], ["F", "36f", 0.002, 0.1507, 0.403]], "relaxed_in": "r²SCAN", "starting_structure": "a calculated one from the Alexandria database"}, "values": {"filled_shells": {"Tl 6s": {"electrons_per_atom": 1.9, "centre_eV": -1.33, "lower_mark_eV": -4.2, "upper_mark_eV": -0.1}, "Tl 6p": {"electrons_per_atom": 0.4, "centre_eV": -2.99, "lower_mark_eV": -4.5, "upper_mark_eV": -1.3}, "Al 3p": {"electrons_per_atom": 0.5, "centre_eV": -4.06, "lower_mark_eV": -5.0, "upper_mark_eV": -2.7}, "F 2p": {"electrons_per_atom": 5.7, "centre_eV": -2.75, "lower_mark_eV": -4.8, "upper_mark_eV": -1.4}}, "shares_within_0.3_eV_of_the_valence_band_top_percent": {"Tl 6s": 58, "F 2p": 39, "Tl 6p": 1, "Al 3p": 1, "the rest": 1}, "shares_within_0.3_eV_of_the_conduction_band_bottom_percent": {"Tl 6p": 82, "F 2p": 6, "Al 3p": 1, "Tl 6s": 1, "the rest": 10}, "shares_of_the_highest_filled_state_percent": {"Tl 6s": 58, "F 2p": 41}, "shares_of_the_lowest_empty_state_percent": {"Tl 6p": 83, "F 2p": 4, "the rest": 13}}, "ground_state": {"method": "r²SCAN", "program": "our DFT code", "energy_above_hull_meV_per_atom": 29, "magnetic_order": "none"}, "run_times": {"this_property": ["Our DFT code, r²SCAN single point with density of states (28 atoms, 4×4×4 k-mesh, 8×8×8 k-mesh for the density of states): 69 s on 16 vCPUs (Intel Xeon)."]}}